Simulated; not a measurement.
{"formula": "Sr2BiRhO6", "space_group": "C2/m", "property": "electric field gradients and quadrupole couplings", "method": {"name": "r²SCAN", "program": "dft", "known_error": "In our tests on 74 crystals, 83 quadrupole couplings of various elements lay typically 10% from the measured ones, and within 25% four times in five, though small ones can be far off."}, "notes": ["The gradients are for atoms at rest. Vzz is the tensor's principal value of largest size. A coupling is the size of eQVzz/h, for the isotope's tabulated quadrupole moment Q (Stone, IAEA, INDC(NDS)-0833, 2021, and for Bi arXiv:2503.19488). A site's number counts its element's sites in the structure's order. The gradients are calculated with harder PAW data than usual, which can change the gradients at elements other than Bi by about a tenth.", "Spin–orbit coupling is left out, which can move the gradients at and beside Bi. In our tests it moved some heavy elements' by next to nothing, and Bi's in Bi₂Se₃ by over half."], "caution": "Some of these results are doubtful; see the notes after them.", "values": {"sites": {"Sr": {"Vzz_1e21_V_per_m2": -5.27, "asymmetry": 0.61, "isotope": "87Sr", "quadrupole_coupling_size_MHz": 38.9, "highest_NQR_line_MHz": 6.28}, "Bi": {"Vzz_1e21_V_per_m2": -1.08, "asymmetry": 0.79, "Vzz_axis": "at 40° to its shortest bond (to O)", "isotope": "209Bi", "quadrupole_coupling_size_MHz": 11.0, "highest_NQR_line_MHz": 1.74}, "Rh": {"Vzz_1e21_V_per_m2": 5.61, "asymmetry": 0.9}, "O1": {"Vzz_1e21_V_per_m2": 12.7, "asymmetry": 0.3, "isotope": "17O", "quadrupole_coupling_size_MHz": 7.83, "highest_NQR_line_MHz": 2.31}, "O2": {"Vzz_1e21_V_per_m2": 12.7, "asymmetry": 0.31, "isotope": "17O", "quadrupole_coupling_size_MHz": 7.89, "highest_NQR_line_MHz": 2.32}}}, "structure": {"cell": {"a": 9.889, "b": 5.708, "c": 5.858, "beta": 125.34}, "sites": [["Sr", "4i", 0.2459, 0, 0.7351], ["Bi", "2a", 0, 0, 0], ["Rh", "2d", 0, 0.5, 0.5], ["O", "4i", 0.2575, 0, 0.1673], ["O", "8j", 0.053, 0.2551, 0.3087]], "relaxed_in": "r²SCAN", "starting_structure": "a calculated one, made by putting other elements into a structure from the Materials Project or the Crystallography Open Database and relaxing it with the learned potential PET-OMat"}, "ground_state": {"method": "r²SCAN", "program": "dft", "energy_above_hull_meV_per_atom": 38, "magnetic_order": "none"}, "notes_on_the_results": {"notes": ["By Löwdin's projections, Bi's p orbital along the axis of Vzz holds 0.55 electrons, and the two across it 0.57 each on average. These counts move charge from anions to cations, so they compare only between sites with like neighbours, and to about 0.03 electron. In our tests an imbalance of under 0.2 electron followed the gradient poorly.", "Where the asymmetry is near 1, Vzz's sign and axis say little.", "The remaining notes are on the crystal's structure and ground state.", "In r²SCAN, a gap as narrow as this crystal's is often half the real one, or less."]}, "run_times": {"this_property": ["r²SCAN single point with electric field gradients (10 atoms, 300 k-points, 800 eV cutoff): 29 s on 4 vCPUs (AMD EPYC).", "r²SCAN single point (10 atoms, 300 k-points): 14 s on 4 vCPUs (AMD EPYC).", "Together these used 2.9 vCPU-minutes."]}}